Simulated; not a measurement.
{"formula": "CeRu4B4", "space_group": "I4_1/acd", "property": "relaxed structure and formation energy", "method": {"name": "r²SCAN", "program": "dft", "known_error": "On alloys and other crystals with few anions or none in our tests, it missed measured formation enthalpies by 0.05 eV per atom and volumes by 1.5% on average. Its competing phases and elements may have used any of our builds. Put on one zero, their energies agreed within 0.13 meV per atom in nine of ten, but about one magnetic run in fifty ended in another state."}, "notes": ["A learned potential took the relaxation's first steps, and DFT finished it. No distortion of lower symmetry was looked for, except any that an order of spins or orbitals brings, so the crystal may be unstable against one.", "The hull is built from a list of measured and predicted phases of these elements, in the same method. Most of those were relaxed by a learned potential and then loosely by DFT, which in a few left the potential's cell as it was.", "In our tests the cohesive energies of 22 transition metals missed by 0.4 eV per atom on average, and a compound carries its elements' errors in proportion.", "The states at the Fermi level are averaged over about 0.1 eV.", "The formation energy is relative to fcc Ce, hcp Ru and α-rhombohedral B.", "r²SCAN leaves the 4f electron of trivalent Ce at the Fermi level, which can make an insulator a metal. A partly filled 4f shell has several states in r²SCAN, and a calculation can end in one that is up to 0.1 eV per atom above the lowest."], "values": {"formation_energy_eV_per_atom": -0.563, "energy_above_hull_meV_per_atom": 0, "cohesive_energy_eV_per_atom": 6.55, "band_gap_eV": 0.0, "states_at_fermi_level_per_eV_per_atom": 0.13, "unenhanced_sommerfeld_coefficient_mJ_per_K2_per_mol_of_atoms": 0.31, "density_g_per_cm3": 9.27, "volume_Å3_per_atom": 11.7, "magnetic_order": "none", "dimensions_of_bonding": 3, "is_polar": false, "nearest_neighbours_Å": {"B–B": 1.79, "Ru–B": 2.12, "Ce–Ru": 2.91}, "neighbours": {"Ce": "12 Ru (4 at 2.91, 4 at 3.18 and 4 at 3.22 Å) and 12 B (4 at 2.98, 4 at 3.02 and 4 at 3.19 Å)", "Ru": "5 B at 2.12 to 2.28 Å, 6 Ru at 2.70 to 3.12 Å and 3 Ce (1 at 2.91, 1 at 3.18 and 1 at 3.22 Å)", "B": "1 B at 1.79 Å, 5 Ru at 2.12 to 2.28 Å and 3 Ce (1 at 2.98, 1 at 3.02 and 1 at 3.19 Å)"}, "lowest_mixture_of_other_formulas": [{"formula": "CeRu3B2", "space_group": "P6/mmm", "share_of_atoms": 0.5, "formation_energy_eV_per_atom": -0.54, "structure_is_from": "the Materials Project"}, {"formula": "RuB", "space_group": "P-6m2", "share_of_atoms": 0.333, "formation_energy_eV_per_atom": -0.356, "structure_is_by_analogy": true}, {"formula": "CeRuB4", "space_group": "Cmmm", "share_of_atoms": 0.167, "formation_energy_eV_per_atom": -0.631, "structure_is_by_analogy": true}], "energy_above_that_mixture_meV_per_atom": -69}, "structure": {"origin_choice": 2, "cell": {"a": 7.469, "c": 15.098}, "sites": [["Ce", "8b", 0, 0.25, 0.125], ["Ru", "32g", 0.1141, 0.1017, 0.4361], ["B", "32g", 0.144, 0.083, 0.2929]], "relaxed_in": "r²SCAN", "before_relaxation": {"source": "a calculated one from the Materials Project", "space_group": "I4_1/acd", "origin_choice": 2, "cell": {"a": 7.516, "c": 15.183}, "sites": [["Ce", "8b", 0, 0.25, 0.125], ["Ru", "32g", 0.1144, 0.1021, 0.4364], ["B", "32g", 0.144, 0.0822, 0.2929]]}}, "notes_on_the_results": {"notes": ["Another structure of this formula, one built by analogy with a form of LaRu₄B₄, in space group P4_2/n, lies 15 meV per atom above the crystal.", "The relaxed crystal is itself among the listed phases, one from the Materials Project, and the Materials Project or the COD lists a sample in its space group.", "No lower state came from starting with parallel spins."]}, "run_times": {"relaxation_and_ground_state": ["The learned potential PET-MAD, first guess at the structure, which DFT may not use (36 atoms): 13 s on 4 vCPUs (AMD EPYC).", "r²SCAN single point, 2 runs (36 atoms): 20 s (75 k-points, light settings) and 28 s (3×3×3 k-mesh, spin-polarised) on 4 vCPUs (AMD EPYC).", "r²SCAN single point, 3 runs (36 atoms): from 14 s (75 k-points, spin-polarised, light settings) to 17 s (200 k-points) on 16 vCPUs (AMD EPYC), summing to 45 s.", "r²SCAN relaxation (36 atoms, 5×5×5 k-mesh, 6 steps): 23 s on 16 vCPUs (AMD EPYC).", "r²SCAN single point with band energies (36 atoms, 147 k-points, bands at 70 k-points): 33 s on 16 vCPUs (AMD EPYC).", "Together these used 31 vCPU-minutes."]}}